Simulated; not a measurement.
{"formula": "PbS", "space_group": "Fm-3m", "property": "point defect", "of": {"defect": "Bi on Pb's site"}, "method": {"name": "r²SCAN+rVV10 supercell at one k-point, searched from several starting structures in PBEsol, corrected for its size, and set against HSE06's band edges, with the energies of the states that are stable or nearly so from a larger supercell of 128 atoms", "program": "VASP 6.6.1, with our DFT code for the band edges and the permittivity, and pydefect 0.10.1 for the correction", "known_error": "Twenty donors' levels were 0.15 eV from measured ones on average, but the seven deeper than 0.1 eV were 0.4 off and the worst 1.4; formation energies were 0.5 eV off for Schottky and Frenkel pairs, nearly all in halides, and a like calculation of neutral oxygen vacancies was 0.8 eV off; those tests had no larger supercell."}, "notes": ["Charges from +1 to −1 were calculated, in a supercell of 54 atoms whose images lie 12.6 Å apart. There, at one mean-value k-point, away from Γ, VASP relaxed seven defect structures with PBEsol, and then, with r²SCAN+rVV10, the best at each charge that the defect held. A relaxation stops, often at its first step in the second functional, once it is predicted to gain under 4 meV more in the first or 8 meV in the second, and that gain is counted. One that runs out of steps may have up to 50 meV left. The size correction (after Kumagai and Oba) uses a static permittivity of over 200.", "Spin–orbit coupling is left out, and could move a level in the 6p shell of Bi by half an eV or more, though hardly one in its 6s shell.", "A DX centre isn't ruled out, since the search has missed that deep state of charge −1 in other such donors. Only the nearest neighbours are listed, so longer bonds may be left out.", "The remaining notes are on the crystal's structure and ground state.", "The ground state's two gaps alone don't show whether spin–orbit coupling has inverted the bands.", "Without spin–orbit coupling, the gap in r²SCAN+rVV10 of a compound of Pb, Bi or Po can be far wider than the real one, as it is in PbTe and Bi₂Te₃.", "With spin–orbit coupling a gap in r²SCAN+rVV10 is usually too narrow, unless the bands are inverted, so it needn't be nearer the real one than the gap without."], "structure": {"cell": {"a": 5.941}, "sites": [["Pb", "4a", 0, 0, 0], ["S", "4b", 0.5, 0.5, 0.5]], "relaxed_in": "r²SCAN+rVV10", "starting_structure": "a measured one from the Crystallography Open Database"}, "values": {"host_band_gap_eV": 0.81, "stable_charges": [1, 0], "further_charges_may_be_stable": true, "transition_levels": [{"charges": "+1/0", "above_valence_band_eV": 0.8, "below_conduction_band_eV": 0.0, "kind": "shallow donor"}], "formation_energy_with_fermi_level_at_valence_band_top_eV": {"+1": -0.39, "0": 0.41}, "formation_energy_with_fermi_level_in_mid_gap_eV": 0.01, "growth_for_these_energies": {"favours_the_defect": "most", "chemical_potentials_from_elements_at_0_K_eV": {"Bi": 0.0, "Pb": -0.58}, "in_equilibrium_with": ["elemental Bi", "solid PbBi₂S₄ from the Materials Project"]}}, "ground_state": {"method": "r²SCAN+rVV10", "program": "our DFT code", "energy_above_hull_meV_per_atom": 0, "magnetic_order": "none"}, "notes_on_the_results": {"notes": ["Aligned by the mean electrostatic potential, HSE06's valence-band top lies 0.16 eV below r²SCAN+rVV10's, and its conduction-band bottom 0.06 eV above r²SCAN+rVV10's, whose gap is 0.59 eV with the supercell's settings. These values leave out spin–orbit coupling, which narrows the ground state's gap by 0.48 eV. Unless it is said below, a deep level stays put while those edges move, so its depth changes by that edge's shift.", "With r²SCAN+rVV10, VASP also relaxed the states that are stable or nearly so in a larger supercell, of 128 atoms whose images lie 16.8 Å apart, and corrected them likewise. That changed their energies by −0.01 eV at +1. The results include those changes, while the structures and any other state's energy are the first cell's. Counting from the valence-band top, the first cell alone gave (+1/0) shallow, under 0.01 eV from the conduction-band bottom by a hydrogen-like model.", "The level (+1/0) is shallow: no deeper state of its electron was found by a search that began in PBEsol, and a hydrogen-like model with a calculated band mass of 0.19 free-electron masses binds it by under 0.01 eV.", "At a charge of +1, it has 6 S at 2.83 to 2.88 Å, where Pb had 6 S at 2.97 Å.", "With the Fermi level less than 0.39 eV above the valence-band top its energy is below zero, so it would form until it had pushed the Fermi level back."]}, "run_times": {"this_property": ["Our DFT code, r²SCAN single point, 2 runs (2 atoms): 3 s (6×6×6 k-mesh) and 3 s (9×9×9 k-mesh) on 4 vCPUs.", "Our DFT code, r²SCAN single point with band energies, 3 runs (2 atoms): from 2 s (432 k-points, bands at 12 k-points) to 4 s (7×7×7 k-mesh, bands at 4 k-points) on 4 vCPUs (AMD EPYC), summing to 10 s.", "Our DFT code, HSE06 single point with band energies (2 atoms, 7×7×7 k-mesh, bands at 1 k-point): 10 s on 16 vCPUs (AMD EPYC).", "Our DFT code, r²SCAN DFPT Γ-point phonons, permittivity and Born charges with their ground state (2 atoms, 9×9×9 k-mesh, 9×9×9 k-mesh for the density and further k-points of its own for the field's response): 24 s on 4 vCPUs (AMD EPYC).", "Our DFT code, r²SCAN DFPT Γ-point phonons with their ground state (2 atoms, 14×14×14 k-mesh): 8 s on 16 vCPUs (AMD EPYC).", "pydefect, finite-size charge corrections, 7 runs: 1 to 2 s each on 4 vCPUs (AMD EPYC), summing to 9 s.", "Its runs, timed or not, include those on the perfect crystal, and any on an element, but not those behind its hull of competing phases."]}}